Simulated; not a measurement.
{"series": "A free film of wurtzite (P6₃mc) AlN with (10-10) faces, 6 layers of cations thick, at its crystal's own lattice, bare", "what_changes": "the cell, in which a larger one allows more reconstructions", "about": "These values are gathered from the members' own records, and the series may have further members that aren't given here. A pair of members is compared in the methods that have both. The methods disagree on it if two put it in opposite orders, each by more than any stated margin, and it's otherwise too close to tell if one is within that margin. Signs are counted likewise. A percentage is null where the mean size is within the margin. Agreement between methods doesn't show that they're right.", "quantities": [{"quantity": "the mean surface energy of its two faces, in J/m²", "methods_and_checks": ["Single points, in VASP unless another code is named, on r²SCAN+rVV10 structures that the learned potential PET-MAD searched, at 0 K with static nuclei. One-shot HSE06 is HSE06's energy and levels on r²SCAN+rVV10's orbitals, without self-consistency. r²SCAN+rVV10's bare surface energies, as means over Wulff shapes, against 17 measured on oxides, nearly all by calorimetry on powders: 28% off on average (our mark is 25%), and 7 are too large in size; the changes between them are 79% off (mark 50%), and 37 of 49 go the right way. This missed our marks. The measurements disagree too: monoclinic ZrO2 has 3.45 J/m² by its heat of solution (Radha et al., 2009), and 1.93 by that of adsorbing water (Drazin and Castro, 2015). r²SCAN+rVV10's shifts of the outer atoms, against 18 from diffraction on TiO2, Al2O3, MgO and ZnO: 64% off on average (our mark is 40%), and 12 are too large in size; 16 of 18 have the right sign. This missed our marks. A search with twice the effort, from another seed, found a lower form, by over 0.02 J/m², in 0 of 40 bare films that keep their phase. The largest gain was 0.00 J/m², or 0% of their mean surface energy. The records give the forms so found, but a film with no such start may have missed as much."], "members": [{"member": "1×1", "r²SCAN+rVV10": 2.643, "r²SCAN": 2.448, "PBEsol": 2.355, "LDA": 2.464, "one-shot HSE06": 2.365, "HSE06": 2.359}, {"member": "3×2", "r²SCAN+rVV10": 2.643, "r²SCAN": 2.448, "PBEsol": 2.355, "LDA": 2.464, "one-shot HSE06": 2.363}], "agreement": {"margin": 0.02, "all methods": {"on_each_member's_sign": {"agree": 2, "disagree": 0}, "on_each_pair's_order": {"agree": 0, "disagree": 0, "too_close_to_tell": 1}}, "r²SCAN against r²SCAN+rVV10": {"on_each_member's_sign": {"agree": 2, "disagree": 0}, "on_each_pair's_order": {"agree": 0, "disagree": 0, "too_close_to_tell": 1}, "mean_difference": -0.195, "mean_absolute_difference_as_percent_of_the_mean_size": 7.4, "mean_absolute_difference_in_changes_between_members_as_percent_of_their_mean_size": null}, "PBEsol against r²SCAN+rVV10": {"on_each_member's_sign": {"agree": 2, "disagree": 0}, "on_each_pair's_order": {"agree": 0, "disagree": 0, "too_close_to_tell": 1}, "mean_difference": -0.288, "mean_absolute_difference_as_percent_of_the_mean_size": 10.9, "mean_absolute_difference_in_changes_between_members_as_percent_of_their_mean_size": null}, "LDA against r²SCAN+rVV10": {"on_each_member's_sign": {"agree": 2, "disagree": 0}, "on_each_pair's_order": {"agree": 0, "disagree": 0, "too_close_to_tell": 1}, "mean_difference": -0.179, "mean_absolute_difference_as_percent_of_the_mean_size": 6.8, "mean_absolute_difference_in_changes_between_members_as_percent_of_their_mean_size": null}, "one-shot HSE06 against r²SCAN+rVV10": {"on_each_member's_sign": {"agree": 2, "disagree": 0}, "on_each_pair's_order": {"agree": 0, "disagree": 0, "too_close_to_tell": 1}, "mean_difference": -0.279, "mean_absolute_difference_as_percent_of_the_mean_size": 10.6, "mean_absolute_difference_in_changes_between_members_as_percent_of_their_mean_size": null}}}, {"quantity": "the film's energy over the compound's usual crystal, in meV per cation", "methods_and_checks": ["Single points, in VASP unless another code is named, on r²SCAN+rVV10 structures that the learned potential PET-MAD searched, at 0 K with static nuclei. One-shot HSE06 is HSE06's energy and levels on r²SCAN+rVV10's orbitals, without self-consistency. r²SCAN+rVV10's bare surface energies, as means over Wulff shapes, against 17 measured on oxides, nearly all by calorimetry on powders: 28% off on average (our mark is 25%), and 7 are too large in size; the changes between them are 79% off (mark 50%), and 37 of 49 go the right way. This missed our marks. The measurements disagree too: monoclinic ZrO2 has 3.45 J/m² by its heat of solution (Radha et al., 2009), and 1.93 by that of adsorbing water (Drazin and Castro, 2015). r²SCAN+rVV10's shifts of the outer atoms, against 18 from diffraction on TiO2, Al2O3, MgO and ZnO: 64% off on average (our mark is 40%), and 12 are too large in size; 16 of 18 have the right sign. This missed our marks. A search with twice the effort, from another seed, found a lower form, by over 0.02 J/m², in 0 of 40 bare films that keep their phase. The largest gain was 0.00 J/m², or 0% of their mean surface energy. The records give the forms so found, but a film with no such start may have missed as much."], "members": [{"member": "1×1", "r²SCAN+rVV10": 423.8, "r²SCAN": 392.6, "PBEsol": 377.6, "LDA": 395.1, "one-shot HSE06": 379.2, "HSE06": 378.3}, {"member": "3×2", "r²SCAN+rVV10": 423.8, "r²SCAN": 392.5, "PBEsol": 377.6, "LDA": 395.1, "one-shot HSE06": 378.9}], "agreement": {"margin": 3.0, "all methods": {"on_each_member's_sign": {"agree": 2, "disagree": 0}, "on_each_pair's_order": {"agree": 0, "disagree": 0, "too_close_to_tell": 1}}, "r²SCAN against r²SCAN+rVV10": {"on_each_member's_sign": {"agree": 2, "disagree": 0}, "on_each_pair's_order": {"agree": 0, "disagree": 0, "too_close_to_tell": 1}, "mean_difference": -31.2, "mean_absolute_difference_as_percent_of_the_mean_size": 7.4, "mean_absolute_difference_in_changes_between_members_as_percent_of_their_mean_size": null}, "PBEsol against r²SCAN+rVV10": {"on_each_member's_sign": {"agree": 2, "disagree": 0}, "on_each_pair's_order": {"agree": 0, "disagree": 0, "too_close_to_tell": 1}, "mean_difference": -46.2, "mean_absolute_difference_as_percent_of_the_mean_size": 10.9, "mean_absolute_difference_in_changes_between_members_as_percent_of_their_mean_size": null}, "LDA against r²SCAN+rVV10": {"on_each_member's_sign": {"agree": 2, "disagree": 0}, "on_each_pair's_order": {"agree": 0, "disagree": 0, "too_close_to_tell": 1}, "mean_difference": -28.7, "mean_absolute_difference_as_percent_of_the_mean_size": 6.8, "mean_absolute_difference_in_changes_between_members_as_percent_of_their_mean_size": null}, "one-shot HSE06 against r²SCAN+rVV10": {"on_each_member's_sign": {"agree": 2, "disagree": 0}, "on_each_pair's_order": {"agree": 0, "disagree": 0, "too_close_to_tell": 1}, "mean_difference": -44.8, "mean_absolute_difference_as_percent_of_the_mean_size": 10.6, "mean_absolute_difference_in_changes_between_members_as_percent_of_their_mean_size": null}}}, {"quantity": "the film's gap, in eV", "methods_and_checks": ["Single points, in VASP unless another code is named, on r²SCAN+rVV10 structures that the learned potential PET-MAD searched, at 0 K with static nuclei. One-shot HSE06 is HSE06's energy and levels on r²SCAN+rVV10's orbitals, without self-consistency. The crystals' ionisation energies in HSE06, one-shot or self-consistent, against 9 from photoemission on oxides and GaN: 7% off on average (our mark is 10%), and 3 are too large in size; the changes between them are 71% off (mark 50%), and 24 of 27 go the right way. This missed our marks. A search with twice the effort, from another seed, found a lower form, by over 0.02 J/m², in 0 of 40 bare films that keep their phase. The largest gain was 0.00 J/m², or 0% of their mean surface energy. The records give the forms so found, but a film with no such start may have missed as much. One-shot gaps are wider than self-consistent ones by 10% in TiO2, 32% in CeO2, and within 5% of them in our other compounds that had both."], "members": [{"member": "1×1", "r²SCAN+rVV10": 3.21, "one-shot HSE06": 3.97, "HSE06": 3.97}, {"member": "3×2", "r²SCAN+rVV10": 3.21, "one-shot HSE06": 3.97}], "agreement": {"margin": 0.05, "all methods": {"on_each_member's_sign": {"agree": 2, "disagree": 0}, "on_each_pair's_order": {"agree": 0, "disagree": 0, "too_close_to_tell": 1}}, "one-shot HSE06 against r²SCAN+rVV10": {"on_each_member's_sign": {"agree": 2, "disagree": 0}, "on_each_pair's_order": {"agree": 0, "disagree": 0, "too_close_to_tell": 1}, "mean_difference": 0.76, "mean_absolute_difference_as_percent_of_the_mean_size": 23.7, "mean_absolute_difference_in_changes_between_members_as_percent_of_their_mean_size": null}}}, {"quantity": "the crystal's ionisation energy through the film's faces, as their mean, in eV", "methods_and_checks": ["Single points, in VASP unless another code is named, on r²SCAN+rVV10 structures that the learned potential PET-MAD searched, at 0 K with static nuclei. One-shot HSE06 is HSE06's energy and levels on r²SCAN+rVV10's orbitals, without self-consistency. The crystals' ionisation energies in HSE06, one-shot or self-consistent, against 9 from photoemission on oxides and GaN: 7% off on average (our mark is 10%), and 3 are too large in size; the changes between them are 71% off (mark 50%), and 24 of 27 go the right way. This missed our marks. A search with twice the effort, from another seed, found a lower form, by over 0.02 J/m², in 0 of 40 bare films that keep their phase. The largest gain was 0.00 J/m², or 0% of their mean surface energy. The records give the forms so found, but a film with no such start may have missed as much. One-shot gaps are wider than self-consistent ones by 10% in TiO2, 32% in CeO2, and within 5% of them in our other compounds that had both."], "members": [{"member": "1×1", "r²SCAN+rVV10": 6.25, "one-shot HSE06": 6.81, "HSE06": 6.68}, {"member": "3×2", "r²SCAN+rVV10": 6.26, "one-shot HSE06": 6.82}], "agreement": {"margin": 0.05, "all methods": {"on_each_member's_sign": {"agree": 2, "disagree": 0}, "on_each_pair's_order": {"agree": 0, "disagree": 0, "too_close_to_tell": 1}}, "one-shot HSE06 against r²SCAN+rVV10": {"on_each_member's_sign": {"agree": 2, "disagree": 0}, "on_each_pair's_order": {"agree": 0, "disagree": 0, "too_close_to_tell": 1}, "mean_difference": 0.56, "mean_absolute_difference_as_percent_of_the_mean_size": 9.0, "mean_absolute_difference_in_changes_between_members_as_percent_of_their_mean_size": null}}}, {"quantity": "the mean surface stress, in N/m", "methods_and_checks": ["Single points, in VASP unless another code is named, on r²SCAN+rVV10 structures that the learned potential PET-MAD searched, at 0 K with static nuclei. One-shot HSE06 is HSE06's energy and levels on r²SCAN+rVV10's orbitals, without self-consistency. It hasn't been checked against measurements. A search with twice the effort, from another seed, found a lower form, by over 0.02 J/m², in 0 of 40 bare films that keep their phase. The largest gain was 0.00 J/m², or 0% of their mean surface energy. The records give the forms so found, but a film with no such start may have missed as much."], "members": [{"member": "1×1", "r²SCAN+rVV10": -1.89}, {"member": "3×2", "r²SCAN+rVV10": -1.89}]}, {"quantity": "the polar shift in the film's middle, as a percentage of the crystal's", "methods_and_checks": ["Single points, in VASP unless another code is named, on r²SCAN+rVV10 structures that the learned potential PET-MAD searched, at 0 K with static nuclei. One-shot HSE06 is HSE06's energy and levels on r²SCAN+rVV10's orbitals, without self-consistency. It hasn't been checked against measurements. A search with twice the effort, from another seed, found a lower form, by over 0.02 J/m², in 0 of 40 bare films that keep their phase. The largest gain was 0.00 J/m², or 0% of their mean surface energy. The records give the forms so found, but a film with no such start may have missed as much."], "members": [{"member": "1×1", "r²SCAN+rVV10": 100.0}, {"member": "3×2", "r²SCAN+rVV10": 100.0}]}]}